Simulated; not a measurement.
{"formula": "ErNiSi3", "space_group": "Cmmm", "property": "Bader charges", "method": {"name": "r²SCAN, with Bader's analysis of the density", "program": "our DFT code", "known_error": "In our tests on ten compounds of lanthanides with 4f in the core, our DFT code's charge on the lanthanide was 0.03 to 0.08 e higher than VASP's, and no other element's differed by more."}, "notes": ["Sites are numbered by element in the order of the structure's list, and are given only where an element's atoms differ by 0.05 e or more.", "A Bader charge is not an oxidation state: in a salt it's usually smaller, and in an alloy it also counts how the atoms share the space.", "Our own script averages the atoms' charges, and gives any maximum of the density on a bond between two like atoms of a non-metal or metalloid to those atoms.", "Electrons between the atoms, as in an electride, count as an atom's unless the density has a maximum there.", "The remaining notes are on the crystal's structure and ground state.", "Er is calculated as trivalent, with its 4f electrons held in the core, so their moment and levels are left out. Its PAW file is pslibrary's, regenerated with an added f projector that was set by agreement with VASP."], "structure": {"cell": {"a": 3.899, "b": 20.847, "c": 3.918}, "sites": [["Er", "4i", 0, 0.1688, 0], ["Ni", "4j", 0, 0.3894, 0.5], ["Si", "4i", 0, 0.4436, 0], ["Si", "4j", 0, 0.0565, 0.5], ["Si", "4j", 0, 0.2822, 0.5]], "relaxed_in": "r²SCAN", "starting_structure": "a measured one from the Crystallography Open Database"}, "values": {"mean_charges_e": {"Er": 1.59, "Ni": -1.04, "Si": -0.18}, "charges_of_unlike_sites_e": {"Si1": 0.1, "Si2": 0.11, "Si3": -0.76}, "mean_basin_volumes_Å3": {"Er": 14.8, "Ni": 14.6, "Si": 16.7}}, "ground_state": {"method": "r²SCAN", "program": "our DFT code", "energy_above_hull_meV_per_atom": 0, "magnetic_order_without_4f_moments": "none"}, "run_times": {"this_property": ["Our DFT code, r²SCAN single point with Bader charges (10 atoms, 640 k-points): 50 s on 4 vCPUs (AMD EPYC)."]}}